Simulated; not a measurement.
{"formula": "KH3PO3F", "space_group": "P2_1/c", "property": "spin–orbit splittings at the band edges", "method": {"name": "r²SCAN with spin–orbit coupling", "program": "dft", "known_error": "In our tests on 11 semiconductors with no atom heavier than tellurium, r²SCAN's split-off energies were typically 5% under the measured ones (in Carrier and Wei, arXiv:cond-mat/0403409), while its gaps are usually too narrow, and its spin splittings have had only one test against measurement (Sakano et al., arXiv:1205.3005)."}, "notes": ["The bands, and so the gap, were made self-consistent with spin–orbit coupling, with no atom moved.", "The crystal has an inversion, which with time reversal keeps every level twofold, so no band's spins are split.", "Coordinates of k are in the reciprocal axes of the conventional cell.", "The remaining notes are on the crystal's structure and ground state.", "The gap in r²SCAN is typically 20 to 30% too narrow, by our tests."], "values": {"r²SCAN_gap_without_the_coupling_eV": 7.4, "r²SCAN_gap_with_the_coupling_eV": 7.4, "valence_top_at": "Γ", "conduction_bottom_at": "near k = (0.17, 0, −0.17)", "valence_spin_splitting_meV": 0, "valence_spin_splitting_coefficient_α_eV_Å": 0, "conduction_spin_splitting_meV": 0, "conduction_spin_splitting_coefficient_α_eV_Å": 0}, "structure": {"cell": {"a": 6.489, "b": 10.817, "c": 7.768, "beta": 125.33}, "sites": [["K", "4e", 0.059, 0.1833, 0.4492], ["H", "4e", 0.2781, 0.0343, 0.8741], ["H", "4e", 0.2844, 0.5586, 0.7334], ["H", "4e", 0.418, 0.7197, 0.0548], ["P", "4e", 0.3968, 0.0425, 0.2062], ["O", "4e", 0.2241, 0.0713, 0.9623], ["O", "4e", 0.337, 0.5095, 0.2177], ["O", "4e", 0.3709, 0.1526, 0.3142], ["F", "4e", 0.255, 0.7303, 0.4569]], "relaxed_in": "r²SCAN", "starting_structure": "a measured one from the Crystallography Open Database"}, "ground_state": {"method": "r²SCAN", "program": "dft", "energy_above_hull_meV_per_atom": 14, "magnetic_order": "none"}, "notes_on_the_results": {"notes": ["Without the coupling, neither edge is a threefold level that lies clear of the other bands, so no split-off energy is given."]}, "run_times": {"this_property": ["r²SCAN+SOC single point with band energies (36 atoms, 24 k-points, with a search for the band edges over many further k-points): 24 s on 16 vCPUs (AMD EPYC)."]}}